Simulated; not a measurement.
{"formula": "CdCr2Se4", "space_group": "Fd-3m", "property": "the elastic constants, and the bulk, shear and Young's moduli", "method": {"name": "small strains, starting from the crystal as relaxed in r²SCAN", "program": "our DFT code", "run_in": "r²SCAN", "as_run": ["Our DFT code strained the relaxed crystal, in r²SCAN."], "in_general": "The cell is strained slightly along each independent direction, its atoms are relaxed, and the elastic constants are read from the stresses, in the ground state's own method and magnetic order. The moduli are Hill's means for a dense polycrystal at 0 K. They say how a perfect crystal gives at first, and nothing of when it yields or breaks. Our DFT code, VASP or ABINIT gives the forces and stresses, and our own scripts fit the constants to them. Outside our DFT code they also relax the atoms, and they correct VASP's stress for its cutoff."}, "notes": ["Our DFT code strained the relaxed crystal, in r²SCAN."], "structure": {"origin_choice": 2, "cell": {"a": 10.81}, "sites": [["Cd", "8a", 0.125, 0.125, 0.125], ["Cr", "16d", 0.5, 0.5, 0.5], ["Se", "32e", 0.2646, 0.2646, 0.2646]], "relaxed_in": "r²SCAN", "starting_structure": "a measured one from the Crystallography Open Database"}, "values": {"bulk_modulus_in_GPa": 73, "shear_modulus_in_GPa": 28, "Young's_modulus_in_GPa": 75}, "notes_on_the_results": {"notes": ["Elastic constants in GPa (atoms relaxed under strains of about 1%): C₁₁ = 97.4, C₁₂ = 61.0, C₄₄ = 37.5.", "A polycrystal, by Hill's mean: bulk modulus 73.1 GPa, shear modulus 28.1 GPa, Young's modulus 74.6 GPa, Poisson's ratio 0.33."]}, "run_times": {"this_calculation": ["Our DFT code, r²SCAN relaxation in a fixed cell for the elastic constants, 3 runs (14 atoms, 6×6×6 k-mesh, spin-polarised): from 56 s (1 step) to 6.9 min (4 steps) on 16 vCPUs (Intel Xeon), summing to 13 min."]}}